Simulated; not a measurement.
{"formula": "LiNbO3", "space_group": "R3c", "property": "point defect", "of": {"defect": "Y on Nb's site"}, "method": {"name": "HSE06 supercell at one k-point, with the atoms relaxed from where r²SCAN left them after a search in PBEsol, and corrected for its size, with r²SCAN's changes of energy in a larger supercell of 190 atoms", "program": "VASP 6.6.1, with our DFT code for the band gap and the permittivities, and pydefect 0.10.1 for the correction", "known_error": "This sort of defect wasn't checked systematically, but donors' levels deeper than 0.1 eV were 0.3 eV from measured ones on average, and anion vacancies' 0.5 eV; those tests had no larger supercell and no relaxation in the hybrid. This method failed a later check on impurities of many sorts, though it would have passed without the cases in Ge. It missed 11 of 52 measured levels, and we allowed at most a fifth. With each missed one put at a band edge, it was off by 17% of the gap on average, and a guess of mid-gap by 24%. That leaves out 54 more, which it hadn't settled or hadn't been run for. Of the 33 in hosts other than Ge it missed 2, and was off by 9%, against that guess's 24%."}, "notes": ["Charges from +4 to −2 were calculated, in a supercell of 80 atoms whose images lie 10.3 Å apart. There, at one mean-value k-point, away from Γ, VASP relaxed 48 defect structures with PBEsol, and then, with r²SCAN, the best at each charge that the defect held. A relaxation stops, often at its first step in the second functional, once it is predicted to gain under 4 meV more in the first or 8 meV in the second, and that gain is counted. One that runs out of steps may have up to 50 meV left. The size correction (after Kumagai and Oba) uses a static permittivity of 24 to 39 by axis.", "This Y has no valence electron left to give once the defect's charge is −2, so at +2 and +4 the further holes are on the host's atoms. Only the nearest neighbours are listed, so longer bonds may be left out.", "In such a compound of Nb, HSE06's gap may be too wide as well as too narrow, and the levels' depths err with it.", "The remaining notes are on the crystal's structure and ground state.", "In a wide-gap oxide of Ti, V, Nb, Ta, Mo or W, the gap in r²SCAN is typically 0 to 15% below the measured edge of absorption, by our tests."], "structure": {"cell": {"a": 5.137, "c": 13.885}, "sites": [["Li", "6a", 0, 0, 0], ["Nb", "6a", 0, 0, 0.2178], ["O", "18b", 0.0448, 0.3436, 0.2808]], "relaxed_in": "r²SCAN", "starting_structure": "a measured one from the Crystallography Open Database"}, "values": {"host_band_gap_eV": 5.12, "stable_charges": [4, 2, -2], "transition_levels": [{"charges": "+4/+2", "above_valence_band_eV": 1.19, "below_conduction_band_eV": 3.94}, {"charges": "+2/-2", "above_valence_band_eV": 1.44, "below_conduction_band_eV": 3.68}]}, "ground_state": {"method": "r²SCAN", "program": "our DFT code", "energy_above_hull_meV_per_atom": 0, "magnetic_order": "none"}, "notes_on_the_results": {"notes": ["VASP then relaxed the perfect cell and eight of the defect's structures in HSE06, on the same lattice. The perfect cell's atoms moved by up to 0.03 Å, which gained 0.18 eV, and the defect's structures were given the same moves beforehand. The valence-band top is the perfect cell's highest level, moved by r²SCAN's step from its k-point to the true top. The gap of 5.12 eV is HSE06's by our DFT code on r²SCAN's structure, plus the 0.09 eV by which relaxing widened it at the cell's k-point.", "With r²SCAN, VASP also relaxed the states that are stable or nearly so in a larger supercell, of 190 atoms whose images lie 13.7 Å apart, and corrected them likewise. That changed their energies by +0.17 eV at +4, +0.01 eV at +3, +0.08 eV at +2, +0.10 eV at +1, +0.05 eV at 0, −0.04 eV at −1 and −0.02 eV at −2. HSE06 wasn't run in that cell, and its energies at those charges are given the same changes.", "As the Fermi level rises through the gap, the defect's charge goes from +4 to +2, then −2. (+4/+2) lies 1.19 eV above the valence-band top and 3.94 eV below the conduction-band bottom. It takes more than one electron at once (negative U), and there the charge +3 lies 0.51 eV higher. (+2/−2) lies 1.44 eV above the valence-band top and 3.68 eV below the conduction-band bottom. It takes more than one electron at once (negative U), and there the charge +1 lies 0.30 eV higher, 0 lies 0.50 eV higher and −1 lies 0.23 eV higher.", "Counting from the valence-band top, the study from r²SCAN's energies, in HSE06's gap of 5.03 eV on r²SCAN's structure, has (+4/+2) at 1.09 eV; (+2/−2) at 1.32 eV.", "At a charge of −2, it has 6 O at 2.13 to 2.26 Å, where Nb had 6 O at 1.86 to 2.14 Å. At a charge of +2, it has 6 O at 2.11 to 2.53 Å, where Nb had 6 O at 1.86 to 2.14 Å, and one O atom has moved 2.0 Å off its site, and two O have formed a bond of 1.42 Å. At a charge of +4, it has 7 O at 2.12 to 2.50 Å, where Nb had 6 O at 1.86 to 2.14 Å, and lies 0.3 Å off the site, and one O atom has moved 1.9 Å off its site, and two O have formed a bond of 1.41 Å.", "At a charge of 0 it can rearrange, but the best such structure that was found misses being stable by 0.50 eV where it comes nearest: it has 6 O at 2.09 to 2.29 Å, where Nb had 6 O at 1.86 to 2.14 Å, and one O atom has moved 1.0 Å off its site, and two O have formed a bond of 1.48 Å.", "The defect's own relaxation in HSE06 gained 0.10 eV at +4, 0.05 eV at +3, 0.09 eV at +2, 0.06 eV at +1, 0.04 eV at 0, 0.04 eV at −1 and 0.02 eV at −2.", "The following capture's numbers are only for information, and aren't settled, since one of its two states isn't counted as stable. At a charge of +2 the defect can capture an electron from the conduction-band bottom, which frees 3.38 eV. Its luminescence isn't settled, since with the atoms held the charge of +1 didn't stay on the defect, so these numbers are only for information. The atoms then rearrange, by 13.6 amu^½ Å in mass-weighted distance, and give 2.98 eV to phonons, so the emission peaks at 0.40 eV. Of that relaxation, 0.31 eV is the correction for the cell's size, mostly for the ions' polarisation beyond it. The motion and its forces are only those within the cell. An atom moves by 1.5 Å or more, so that distance is too long if a like site lies nearer. By the forces that set off that motion, the phonons' mean energy is 15 meV, and so the Huang–Rhys factor is 204. That makes the band 0.49 eV wide at half its height in the cold, and 0.94 eV at 300 K. The two states' parabolas cross 0.01 eV up, which is the classical barrier to capture without light. Any error in HSE06's gap passes into these energies. This capture is at the level (+2/+1), 1.74 eV above the valence-band top and 3.38 eV below the conduction-band bottom. That isn't among the levels above, since the state at a charge of +1 misses being stable by 0.30 eV where it comes nearest. In that state, with one unpaired electron and 91% of the atoms' spin on two O, it has 6 O at 2.06 to 2.30 Å, where Nb had 6 O at 1.86 to 2.14 Å, and lies 0.3 Å off the site, and one O atom has moved 1.3 Å off its site, and two O have formed a bond of 1.32 Å.", "The functionals r²SCAN, HSE06 and DD-RSH-CAM agree that this defect can turn positive (a donor level) or negative (an acceptor level), and that it is stable at a charge of +4, +2 and −2. A level counts here however deep it is, and needn't dope the crystal. Further charges may be stable in r²SCAN and DD-RSH-CAM. Of the levels that can be compared, (+4/+2) differs most: r²SCAN, HSE06 and DD-RSH-CAM put it 22%, 23% and 31% of the way up their gaps, and differ by 9% of the gap. These results aren't independent: each hybrid starts from r²SCAN's structures and spins and tries no other charge, and r²SCAN takes HSE06's band edges."]}, "run_times": {"this_property": ["Our DFT code, r²SCAN single point (10 atoms, 108 k-points): 6 s on 4 vCPUs (AMD EPYC).", "Our DFT code, HSE06 single point with band energies (10 atoms, 4×4×4 k-mesh, bands at 5 k-points): 23 s on 16 vCPUs (AMD EPYC).", "Our DFT code, r²SCAN single point with band energies (10 atoms, 6×6×6 k-mesh, bands at 4 k-points): 8 s on 4 vCPUs (AMD EPYC).", "Our DFT code, r²SCAN DFPT Γ-point phonons, permittivity and Born charges with their ground state (10 atoms, 108 k-points, further k-points of its own for the field's response): 26 s on 4 vCPUs (AMD EPYC 9R45).", "pydefect, finite-size charge corrections, 65 runs: 2 to 4 s each on 4 vCPUs, summing to 2.6 min.", "Its runs, timed or not, include those on the perfect crystal, and the semilocal search for the defect's structures."]}}